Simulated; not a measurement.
{"material": "ScH₂ on β-Ga₂O₃(001)", "family": "contacts to zinc oxide and gallium oxide", "design": {"semiconductor": "beta-Ga2O3", "face": "(001)", "contact": "ScH2"}, "name": "ScH₂ on β-Ga₂O₃(001)", "semiconductor": "beta-Ga2O3", "semiconductor_face": "(001)", "contact": "ScH2", "contact_structure": "relaxed from COD 9009038", "contact_space_group": "Fm-3m", "spin": "none, so any magnetic order is left out", "terminating_element": null, "segregated_element": null, "method": "Periodic cells of alternating semiconductor and contact, each with two interfaces and its own orientation of the contact, which takes the strain. The learned potential PET-MAD chose each cell's endings and arrangement. The DFT code then relaxed all but the semiconductor's middle in r²SCAN (PAW, 480 eV). A barrier joins r²SCAN's Fermi level to the bulk's HSE06 band edges through the electrostatic potential in that middle. It and the interface energy are means of the cell's two interfaces. The interface energy is against the bulk semiconductor and the strained contact, whose strain energy is the learned potential's, at the chemical potentials given, which are in the middle of any range that is left free, and against the pure element for any added atoms. That with no reservoir has each cell at the potentials that favour it least, of those that the two crystals allow. A relaxation has settled once its forces are under 0.12 eV/Å and the next step promises under 0.03 eV, or once they are under 0.35 eV/Å and two steps have gained under 0.03 eV.", "check_against_measurements": {"summary": "This method failed its comparison with measurements on such contacts. Against published electron barriers of 28 contacts on ZnO and β-Ga₂O₃, it was 0.57 eV off (root mean square), and 0.28 eV too low on average. The difference between two contacts was 0.75 eV off, which is worse than the 0.25 eV of predicting none, as it makes barriers vary with the metal far more than measured ones do. Compounds and interface energies are unchecked. That comparison came before the search was made to favour stoichiometric faces, and a rerun of most of its cases was still worse than predicting none. The calculated gaps of ZnO and β-Ga₂O₃ are only 2.50 and 4.19 eV, against a measured 3.35 (as quoted in Allen's thesis, University of Canterbury, 2008) and 4.88 (as quoted by Mock et al., Physical Review B 96, 245205, 2017), so hole barriers are probably too low. So these values are this method's, and aren't known to be a real contact's.", "properties": {}}, "notes": ["every interface is clean and at 0 K; the search lets the outer 3 to 4 Å of each crystal mix, which for a reactive metal can take up most or all of the contact, as that may be only 11 Å thick", "the search is short and can miss the lowest arrangement, and the barriers have no image lowering or band bending", "the k-mesh is shifted to leave out the zone's centre, so states at a band's very edge aren't sampled; a negative barrier means that the Fermi level lies in the band, and its size is rough", "in choosing the cells, any more or less O than a stoichiometric face has was priced at whichever end of the semiconductor's range of chemical potentials favours it least"], "caution": "Some of these results are doubtful; see the notes after them.", "electron_barrier_eV": -0.19, "hole_barrier_eV": 4.37, "hse06_band_gap_eV": 4.19, "interface_energy_J_per_m2": -3.08, "interface_energy_with_no_reservoir_J_per_m2": -0.43, "values_are": "means over the cells", "cells_without_a_result": 0, "barrier_standard_error_eV": 0.16, "barrier_standard_error_is": "from the 0.27 eV by which such a contact's cells usually scatter", "chemical_potentials_against_the_elements_eV": {"Ga": -2.61, "O": -1.74, "Sc": -1.14, "H": -0.57}, "cells": [{"contact_face": "(111)", "contact_strains_percent": [1.2, -6.4], "area_angstrom2": 74.5, "formula": "H64Ga64O105Sc40", "electron_barrier_eV": -0.12, "hole_barrier_eV": 4.3, "interface_energy_J_per_m2": -3.11, "rough_electron_barriers_at_the_semiconductors_upper_and_lower_faces_from_the_field_in_its_middle_eV": [-0.3, 0.06], "k_mesh": [4, 2, 1], "largest_force_eV_per_angstrom": 0.073, "relaxation_settled": true, "thickest_mixed_layer_angstrom": 2.6, "contact_atoms": 104, "contact_atoms_over_3.6_angstrom_from_the_semiconductors": 40, "structure_from_the_learned_potential": {"lattice_angstrom": [[-1.519, 6.128, 0.0], [-12.153, 0.0, 0.0], [1.038, 1.666, 36.997]], "species": ["Sc", "Sc", "Sc", "Sc", "Sc", "Sc", "Sc", "Sc", "H", "H", "H", "H", "H", "H", "H", "O", "H", "H", "H", "H", "H", "H", "H", "H", "Sc", "Sc", "Sc", "H", "Sc", "Sc", "Sc", "Sc", "Sc", "H", "O", "O", "O", "O", "O", "O", "O", "O", "Ga", "O", "Ga", "Ga", "Ga", "O", "O", "Ga", "Ga", "Ga", "Ga", "O", "O", "O", "O", "O", "O", "O", "O", "Ga", "Ga", "Ga", "Ga", "O", "O", "O", "O", "Ga", "Ga", "Ga", "Ga", "O", "O", "O", "O", "O", "O", "O", "O", "Ga", "Ga", "Ga", "Ga", "O", "O", "O", "O", "Ga", "Ga", "Ga", "Ga", "O", "O", "O", "O", "O", "O", "O", "O", "Ga", "Ga", "Ga", "Ga", "O", "O", "O", "O", "Ga", "Ga", "Ga", "Ga", "O", "O", "O", "O", "O", "O", "O", "O", "Ga", "Ga", "Ga", "Ga", "O", "O", "O", "O", "Ga", "Ga", "Ga", "Ga", "O", "O", "O", "O", "O", "O", "O", "O", "Ga", "Ga", "Ga", "Ga", "O", "O", "O", "O", "Ga", "Ga", "Ga", "Ga", "O", "O", "O", "O", "O", "O", "O", "O", "Ga", "Ga", "Ga", "Ga", "O", "O", "O", "O", "Ga", "Ga", "Ga", "Ga", "O", "O", "O", "O", "O", "O", "O", "O", "Ga", "Ga", "Ga", "Ga", "O", "Ga", "Ga", "O", "Ga", "O", "O", "Ga", "O", "O", "O", "O", "O", "O", "H", "Sc", "Sc", "Sc", "Sc", "Sc", "Sc", "Sc", "Sc", "O", "H", "H", "H", "O", "O", "H", "H", "H", "H", "H", "H", "H", "H", "H", "H", "H", "Sc", "Sc", "Sc", "Sc", "Sc", "Sc", "Sc", "Sc", "H", "H", "H", "H", "H", "H", "H", "H", "H", "H", "H", "H", "H", "H", "H", "H", "Sc", "Sc", "Sc", "Sc", "Sc", "Sc", "Sc", "Sc", "H", "H", "H", "H", "H", "H", "H", "H", "H", "H", "H", "H", "H", "H", "H", "H"], "cartesian_positions_angstrom": [[-9.263, 1.262, -15.763], [-6.804, 3.571, -15.762], [-3.6, 2.812, -15.723], [-10.076, 4.342, -15.746], [-6.082, 0.472, -15.735], [-13.309, 5.123, -15.698], [-12.539, 2.046, -15.686], [-4.387, 5.869, -15.688], [-8.704, 3.049, -15.064], [-7.935, -0.02, -15.062], [-5.457, 2.253, -15.027], [-6.229, 5.36, -14.978], [-2.987, 4.592, -14.887], [-11.104, 0.786, -14.885], [-2.245, 1.548, -14.868], [-11.943, 3.845, -14.849], [-6.811, 3.65, -13.736], [-9.769, 4.508, -13.728], [-4.438, 5.834, -13.669], [-3.618, 2.848, -13.664], [-9.184, 1.164, -13.629], [-1.356, 5.369, -13.515], [-0.474, 1.786, -13.506], [-6.114, 0.324, -13.467], [-8.702, 3.017, -13.106], [-5.526, 2.264, -13.093], [-12.022, 3.858, -12.864], [-4.148, 1.026, -12.817], [-2.319, 1.544, -12.769], [-3.14, 4.663, -12.761], [-10.996, 0.829, -12.765], [-6.219, 5.342, -12.456], [-9.399, 6.019, -12.424], [-7.333, 1.825, -12.357], [-10.575, 2.694, -12.104], [-11.342, 5.535, -12.072], [-1.69, 3.425, -11.998], [-4.89, 3.833, -11.864], [-8.005, 4.362, -11.739], [-2.042, 0.048, -11.415], [-4.738, 0.072, -10.662], [-7.723, 0.227, -10.514], [-7.776, 3.416, -10.083], [-3.039, 2.283, -10.092], [-4.61, 3.273, -10.062], [-1.322, 3.167, -10.051], [-10.961, 3.191, -10.009], [-6.216, 2.393, -9.959], [-9.287, 2.357, -9.827], [-12.084, 0.295, -9.738], [-3.118, 0.394, -9.638], [-6.144, 0.478, -9.444], [-9.05, 0.524, -9.238], [-4.559, 4.691, -8.91], [-1.596, 4.62, -8.893], [-10.692, 4.705, -8.854], [-7.666, 4.699, -8.77], [-1.542, 0.615, -8.336], [-4.577, 0.639, -8.147], [-10.616, 0.59, -8.113], [-7.577, 0.653, -7.994], [-3.034, 4.841, -7.471], [-12.166, 4.817, -7.422], [-6.085, 4.887, -7.399], [-9.121, 4.838, -7.361], [-12.161, 2.866, -7.316], [-3.04, 2.907, -7.243], [-6.056, 2.966, -7.173], [-9.128, 2.931, -7.123], [-1.536, 1.884, -6.884], [-4.552, 1.956, -6.796], [-10.646, 1.94, -6.784], [-7.575, 2.031, -6.732], [-1.528, 5.183, -6.308], [-10.66, 5.166, -6.276], [-7.59, 5.21, -6.255], [-4.534, 5.213, -6.305], [-10.643, 1.473, -5.044], [-7.592, 1.477, -5.022], [-4.558, 1.482, -5.05], [-1.517, 1.496, -5.098], [-1.519, 4.751, -4.484], [-10.634, 4.751, -4.484], [-7.596, 4.751, -4.484], [-4.557, 4.751, -4.484], [-12.153, 3.757, -4.196], [-9.115, 3.757, -4.196], [-6.076, 3.757, -4.196], [-3.038, 3.757, -4.196], [-12.153, 1.848, -3.866], [-9.115, 1.848, -3.866], [-6.076, 1.848, -3.866], [-3.038, 1.848, -3.866], [-1.519, 6.085, -3.178], [-10.634, 6.085, -3.178], [-7.596, 6.085, -3.178], [-4.557, 6.085, -3.178], [-10.634, 2.013, -2.462], [-7.596, 2.013, -2.462], [-4.557, 2.013, -2.462], [-1.519, 2.013, -2.462], [-10.634, 0.123, -1.775], [-7.596, 0.123, -1.775], [-4.557, 0.123, -1.775], [-1.519, 0.123, -1.775], [-12.153, 4.341, -1.445], [-9.115, 4.341, -1.445], [-6.076, 4.341, -1.445], [-3.038, 4.341, -1.445], [-10.634, 3.348, -1.156], [-7.596, 3.348, -1.156], [-4.557, 3.348, -1.156], [-1.519, 3.348, -1.156], [-12.153, 0.476, -0.616], [-9.115, 0.476, -0.616], [-6.076, 0.476, -0.616], [-3.038, 0.476, -0.616], [-10.634, 2.88, 0.616], [-7.596, 2.88, 0.616], [-4.557, 2.88, 0.616], [-1.519, 2.88, 0.616], [-12.153, 0.008, 1.156], [-9.115, 0.008, 1.156], [-6.076, 0.008, 1.156], [-3.038, 0.008, 1.156], [-12.153, 5.143, 1.445], [-9.115, 5.143, 1.445], [-6.076, 5.143, 1.445], [-3.038, 5.143, 1.445], [-12.153, 3.233, 1.775], [-9.115, 3.233, 1.775], [-6.076, 3.233, 1.775], [-3.038, 3.233, 1.775], [-12.153, 1.343, 2.462], [-9.115, 1.343, 2.462], [-6.076, 1.343, 2.462], [-3.038, 1.343, 2.462], [-10.634, 3.399, 3.178], [-7.596, 3.399, 3.178], [-4.557, 3.399, 3.178], [-1.519, 3.399, 3.178], [-10.634, 1.509, 3.866], [-7.596, 1.509, 3.866], [-4.557, 1.509, 3.866], [-1.519, 1.509, 3.866], [-12.153, 5.727, 4.196], [-9.115, 5.727, 4.196], [-6.076, 5.727, 4.196], [-3.038, 5.727, 4.196], [-10.634, 4.734, 4.484], [-7.596, 4.734, 4.484], [-4.557, 4.734, 4.484], [-1.519, 4.734, 4.484], [-12.163, 1.868, 5.038], [-9.111, 1.848, 5.048], [-6.066, 1.858, 5.094], [-3.041, 1.868, 5.1], [-10.652, 4.306, 6.252], [-7.537, 4.33, 6.297], [-4.559, 4.302, 6.32], [-1.554, 4.305, 6.291], [-9.104, 1.283, 6.766], [-12.183, 1.354, 6.758], [-6.062, 1.413, 6.854], [-3.034, 1.486, 6.876], [-10.666, 0.399, 7.182], [-7.555, 0.415, 7.246], [-1.553, 0.447, 7.27], [-4.535, 0.494, 7.358], [-9.104, 4.588, 7.336], [-12.158, 4.632, 7.392], [-6.072, 4.698, 7.455], [-3.029, 4.65, 7.451], [-9.103, 2.689, 7.979], [-12.214, 2.739, 8.016], [-6.055, 2.776, 8.24], [-3.011, 2.785, 8.314], [-10.447, 4.702, 8.783], [-4.54, 4.834, 8.9], [-1.491, 4.834, 8.898], [-7.734, 4.734, 8.972], [-10.686, 2.841, 9.174], [-7.648, 2.872, 9.418], [-4.616, 2.992, 9.591], [-1.42, 3.002, 9.656], [-10.376, 1.136, 9.885], [-2.94, 0.14, 10.024], [-9.15, 5.461, 10.041], [-1.293, 1.075, 10.12], [-13.336, 6.173, 10.142], [-4.274, 1.335, 10.374], [-11.914, 3.36, 10.506], [-8.692, 1.263, 10.91], [-5.697, 3.516, 11.179], [-2.518, 3.118, 11.334], [-9.462, 4.238, 11.737], [-3.969, 5.627, 11.758], [-13.071, 5.365, 11.821], [-5.787, 0.065, 12.059], [-12.146, 1.807, 12.236], [-5.16, 1.924, 12.327], [-11.457, 3.799, 12.36], [-1.914, 1.462, 12.401], [-5.776, 5.128, 12.677], [-2.553, 4.523, 12.789], [-9.098, 5.941, 12.941], [-8.503, 2.935, 13.0], [-10.866, 0.632, 13.184], [-3.661, 1.038, 13.394], [-4.471, 3.736, 13.517], [-6.944, 1.759, 13.526], [-1.292, 3.08, 13.554], [-10.971, 5.403, 13.645], [-10.346, 2.542, 13.659], [-0.753, 0.335, 13.657], [-7.674, 4.556, 13.695], [-13.244, 5.004, 14.424], [-5.877, 5.198, 14.834], [-2.831, 4.438, 14.9], [-9.039, 6.02, 15.004], [-8.352, 2.918, 15.049], [-5.183, 2.173, 15.012], [-1.87, 1.455, 15.128], [-10.871, 0.68, 15.185], [-11.638, 3.701, 15.358], [-3.762, 0.909, 15.532], [-1.329, 3.269, 15.678], [-0.578, 0.091, 15.712], [-4.569, 3.936, 15.68], [-10.972, 5.485, 15.736], [-6.964, 1.665, 15.724], [-7.718, 4.715, 15.739], [-10.242, 2.455, 15.777], [-12.857, 5.014, 16.527], [-12.139, 1.915, 16.436], [-9.595, 4.231, 16.428], [-8.862, 1.149, 16.422], [-6.38, 3.442, 16.425], [-5.569, 0.381, 16.377], [-3.183, 2.67, 16.365], [-3.975, 5.745, 16.369], [-10.263, 2.435, 17.81], [-11.001, 5.485, 17.806], [-6.994, 1.654, 17.764], [-7.756, 4.727, 17.78], [-3.763, 0.907, 17.705], [-4.532, 3.957, 17.738], [-0.569, 0.144, 17.777], [-1.321, 3.2, 17.762], [-8.869, 1.156, 18.502], [-9.621, 4.22, 18.516], [-5.622, 0.385, 18.472], [-6.39, 3.447, 18.485], [-3.938, 5.749, 18.48], [-3.177, 2.686, 18.486], [-12.873, 4.992, 18.545], [-12.12, 1.925, 18.536], [-11.498, 3.714, 19.274], [-10.74, 0.647, 19.266], [-8.245, 2.935, 19.203], [-9.016, 6.007, 19.219], [-5.022, 2.162, 19.211], [-5.78, 5.233, 19.184], [-1.823, 1.406, 19.222], [-2.577, 4.467, 19.218], [-8.886, 1.18, 20.545], [-9.62, 4.181, 20.547], [-5.641, 0.366, 20.558], [-6.378, 3.443, 20.543], [-3.919, 5.756, 20.567], [-3.174, 2.682, 20.568], [-12.871, 4.989, 20.603], [-12.126, 1.932, 20.624]]}, "structure_relaxed_in_r2scan": {"lattice_angstrom": [[-1.519, 6.128, 0.0], [-12.153, 0.0, 0.0], [1.056, 1.608, 36.974]], "species": ["Sc", "Sc", "Sc", "Sc", "Sc", "Sc", "Sc", "Sc", "H", "H", "H", "H", "H", "H", "H", "O", "H", "H", "H", "H", "H", "H", "H", "H", "Sc", "Sc", "Sc", "H", "Sc", "Sc", "Sc", "Sc", "Sc", "H", "O", "O", "O", "O", "O", "O", "O", "O", "Ga", "O", "Ga", "Ga", "Ga", "O", "O", "Ga", "Ga", "Ga", "Ga", "O", "O", "O", "O", "O", "O", "O", "O", "Ga", "Ga", "Ga", "Ga", "O", "O", "O", "O", "Ga", "Ga", "Ga", "Ga", "O", "O", "O", "O", "O", "O", "O", "O", "Ga", "Ga", "Ga", "Ga", "O", "O", "O", "O", "Ga", "Ga", "Ga", "Ga", "O", "O", "O", "O", "O", "O", "O", "O", "Ga", "Ga", "Ga", "Ga", "O", "O", "O", "O", "Ga", "Ga", "Ga", "Ga", "O", "O", "O", "O", "O", "O", "O", "O", "Ga", "Ga", "Ga", "Ga", "O", "O", "O", "O", "Ga", "Ga", "Ga", "Ga", "O", "O", "O", "O", "O", "O", "O", "O", "Ga", "Ga", "Ga", "Ga", "O", "O", "O", "O", "Ga", "Ga", "Ga", "Ga", "O", "O", "O", "O", "O", "O", "O", "O", "Ga", "Ga", "Ga", "Ga", "O", "O", "O", "O", "Ga", "Ga", "Ga", "Ga", "O", "O", "O", "O", "O", "O", "O", "O", "Ga", "Ga", "Ga", "Ga", "O", "Ga", "Ga", "O", "Ga", "O", "O", "Ga", "O", "O", "O", "O", "O", "O", "H", "Sc", "Sc", "Sc", "Sc", "Sc", "Sc", "Sc", "Sc", "O", "H", "H", "H", "O", "O", "H", "H", "H", "H", "H", "H", "H", "H", "H", "H", "H", "Sc", "Sc", "Sc", "Sc", "Sc", "Sc", "Sc", "Sc", "H", "H", "H", "H", "H", "H", "H", "H", "H", "H", "H", "H", "H", "H", "H", "H", "Sc", "Sc", "Sc", "Sc", "Sc", "Sc", "Sc", "Sc", "H", "H", "H", "H", "H", "H", "H", "H", "H", "H", "H", "H", "H", "H", "H", "H"], "cartesian_positions_angstrom": [[-9.275, 1.336, -15.788], [-6.835, 3.64, -15.748], [-3.646, 2.863, -15.764], [-10.111, 4.385, -15.74], [-6.14, 0.52, -15.683], [-13.373, 5.19, -15.749], [-12.55, 2.097, -15.69], [-4.435, 5.923, -15.64], [-8.711, 3.119, -15.084], [-7.989, 0.024, -15.03], [-5.478, 2.32, -15.09], [-6.27, 5.413, -14.994], [-3.007, 4.655, -14.904], [-11.122, 0.808, -14.882], [-2.248, 1.608, -14.918], [-11.994, 3.971, -14.901], [-6.832, 3.694, -13.736], [-9.941, 4.464, -13.672], [-4.519, 5.897, -13.628], [-3.6, 2.887, -13.714], [-9.268, 1.244, -13.639], [-1.328, 5.372, -13.46], [-0.433, 1.957, -13.533], [-6.114, 0.408, -13.477], [-8.679, 3.062, -13.14], [-5.492, 2.341, -13.15], [-12.014, 3.932, -12.942], [-4.173, 1.184, -12.422], [-2.322, 1.56, -12.867], [-3.138, 4.705, -12.811], [-11.02, 0.899, -12.766], [-6.234, 5.373, -12.52], [-9.419, 6.037, -12.437], [-7.347, 1.856, -12.325], [-10.631, 2.75, -11.97], [-11.372, 5.624, -12.035], [-1.678, 3.443, -11.946], [-4.853, 3.874, -11.84], [-8.001, 4.362, -11.724], [-1.92, 0.135, -11.372], [-4.694, -0.04, -10.596], [-7.685, 0.21, -10.501], [-7.76, 3.411, -10.109], [-3.023, 2.302, -9.949], [-4.592, 3.286, -10.089], [-1.318, 3.189, -10.08], [-10.975, 3.103, -10.06], [-6.193, 2.396, -9.9], [-9.262, 2.352, -9.759], [-12.075, 0.342, -9.674], [-3.064, 0.38, -9.736], [-6.11, 0.465, -9.466], [-9.032, 0.503, -9.266], [-4.527, 4.69, -8.875], [-1.566, 4.639, -8.86], [-10.689, 4.67, -8.841], [-7.661, 4.667, -8.738], [-1.514, 0.609, -8.283], [-4.6, 0.626, -8.098], [-10.581, 0.584, -8.068], [-7.581, 0.632, -7.976], [-3.037, 4.842, -7.479], [-12.158, 4.811, -7.435], [-6.084, 4.896, -7.42], [-9.118, 4.827, -7.386], [-12.161, 2.872, -7.204], [-3.034, 2.921, -7.133], [-6.053, 2.98, -7.095], [-9.122, 2.936, -7.036], [-1.538, 1.879, -6.873], [-4.554, 1.948, -6.8], [-10.633, 1.931, -6.779], [-7.569, 2.013, -6.745], [-1.523, 5.19, -6.282], [-10.653, 5.16, -6.258], [-7.593, 5.21, -6.236], [-4.533, 5.222, -6.279], [-10.64, 1.48, -5.012], [-7.592, 1.49, -5.0], [-4.557, 1.496, -5.021], [-1.516, 1.499, -5.06], [-1.519, 4.751, -4.484], [-10.634, 4.751, -4.484], [-7.596, 4.751, -4.484], [-4.557, 4.751, -4.484], [-12.153, 3.757, -4.196], [-9.115, 3.757, -4.196], [-6.076, 3.757, -4.196], [-3.038, 3.757, -4.196], [-12.153, 1.848, -3.866], [-9.115, 1.848, -3.866], [-6.076, 1.848, -3.866], [-3.038, 1.848, -3.866], [-1.519, 6.085, -3.178], [-10.634, 6.085, -3.178], [-7.596, 6.085, -3.178], [-4.557, 6.085, -3.178], [-10.634, 2.013, -2.462], [-7.596, 2.013, -2.462], [-4.557, 2.013, -2.462], [-1.519, 2.013, -2.462], [-10.634, 0.123, -1.775], [-7.596, 0.123, -1.775], [-4.557, 0.123, -1.775], [-1.519, 0.123, -1.775], [-12.153, 4.341, -1.445], [-9.115, 4.341, -1.445], [-6.076, 4.341, -1.445], [-3.038, 4.341, -1.445], [-10.634, 3.348, -1.156], [-7.596, 3.348, -1.156], [-4.557, 3.348, -1.156], [-1.519, 3.348, -1.156], [-12.153, 0.476, -0.616], [-9.115, 0.476, -0.616], [-6.076, 0.476, -0.616], [-3.038, 0.476, -0.616], [-10.634, 2.88, 0.616], [-7.596, 2.88, 0.616], [-4.557, 2.88, 0.616], [-1.519, 2.88, 0.616], [-12.153, 0.008, 1.156], [-9.115, 0.008, 1.156], [-6.076, 0.008, 1.156], [-3.038, 0.008, 1.156], [-12.153, 5.143, 1.445], [-9.115, 5.143, 1.445], [-6.076, 5.143, 1.445], [-3.038, 5.143, 1.445], [-12.153, 3.233, 1.775], [-9.115, 3.233, 1.775], [-6.076, 3.233, 1.775], [-3.038, 3.233, 1.775], [-12.153, 1.343, 2.462], [-9.115, 1.343, 2.462], [-6.076, 1.343, 2.462], [-3.038, 1.343, 2.462], [-10.634, 3.399, 3.178], [-7.596, 3.399, 3.178], [-4.557, 3.399, 3.178], [-1.519, 3.399, 3.178], [-10.634, 1.509, 3.866], [-7.596, 1.509, 3.866], [-4.557, 1.509, 3.866], [-1.519, 1.509, 3.866], [-12.153, 5.727, 4.196], [-9.115, 5.727, 4.196], [-6.076, 5.727, 4.196], [-3.038, 5.727, 4.196], [-10.634, 4.734, 4.484], [-7.596, 4.734, 4.484], [-4.557, 4.734, 4.484], [-1.519, 4.734, 4.484], [-12.156, 1.858, 5.011], [-9.107, 1.822, 5.026], [-6.062, 1.836, 5.074], [-3.038, 1.853, 5.064], [-10.638, 4.295, 6.228], [-7.517, 4.29, 6.273], [-4.54, 4.295, 6.289], [-1.529, 4.285, 6.263], [-9.08, 1.283, 6.786], [-12.155, 1.367, 6.758], [-6.056, 1.415, 6.88], [-3.023, 1.46, 6.858], [-10.651, 0.377, 7.111], [-7.532, 0.374, 7.166], [-1.526, 0.433, 7.178], [-4.521, 0.454, 7.277], [-9.074, 4.524, 7.358], [-12.129, 4.627, 7.403], [-6.051, 4.653, 7.465], [-3.0, 4.643, 7.436], [-9.164, 2.675, 7.945], [-12.189, 2.737, 8.003], [-5.984, 2.773, 8.218], [-2.966, 2.775, 8.244], [-10.432, 4.721, 8.758], [-4.475, 4.821, 8.857], [-1.463, 4.834, 8.846], [-7.69, 4.71, 8.97], [-10.657, 2.854, 9.175], [-7.345, 2.972, 9.726], [-4.47, 2.961, 9.58], [-1.389, 2.998, 9.663], [-10.4, 1.15, 9.891], [-2.931, 0.106, 10.019], [-9.107, 5.477, 10.059], [-1.289, 1.06, 10.066], [-13.353, 6.171, 10.121], [-4.256, 1.292, 10.325], [-11.9, 3.384, 10.488], [-8.687, 1.278, 10.849], [-5.795, 3.43, 10.962], [-2.56, 3.156, 11.21], [-9.473, 4.258, 11.675], [-4.042, 5.623, 11.738], [-13.13, 5.388, 11.781], [-5.87, 0.065, 11.963], [-12.231, 1.872, 12.256], [-5.295, 1.933, 12.384], [-11.498, 3.808, 12.37], [-2.007, 1.49, 12.388], [-5.837, 5.214, 12.764], [-2.618, 4.549, 12.807], [-9.105, 5.941, 12.996], [-8.532, 2.971, 12.99], [-10.986, 0.64, 13.171], [-3.745, 1.074, 13.328], [-4.513, 3.744, 13.432], [-7.036, 1.723, 13.509], [-1.416, 3.099, 13.524], [-11.012, 5.473, 13.555], [-10.338, 2.514, 13.57], [-0.848, 0.31, 13.612], [-7.744, 4.62, 13.7], [-13.285, 5.028, 14.35], [-5.923, 5.209, 14.811], [-2.882, 4.422, 14.851], [-9.112, 6.019, 15.009], [-8.384, 2.926, 15.005], [-5.251, 2.16, 14.927], [-1.915, 1.45, 15.041], [-10.951, 0.689, 15.142], [-11.691, 3.685, 15.138], [-3.823, 0.906, 15.5], [-1.364, 3.252, 15.64], [-0.648, 0.088, 15.692], [-4.626, 3.932, 15.638], [-11.05, 5.468, 15.684], [-6.992, 1.676, 15.721], [-7.757, 4.718, 15.721], [-10.316, 2.456, 15.753], [-12.897, 5.004, 16.469], [-12.192, 1.915, 16.391], [-9.638, 4.238, 16.396], [-8.896, 1.151, 16.369], [-6.416, 3.447, 16.419], [-5.62, 0.384, 16.365], [-3.228, 2.674, 16.331], [-4.015, 5.743, 16.343], [-10.295, 2.429, 17.78], [-11.031, 5.491, 17.772], [-7.033, 1.657, 17.749], [-7.801, 4.721, 17.742], [-3.808, 0.9, 17.698], [-4.587, 3.956, 17.701], [-0.605, 0.143, 17.734], [-1.365, 3.191, 17.719], [-8.909, 1.157, 18.451], [-9.653, 4.212, 18.476], [-5.662, 0.37, 18.442], [-6.422, 3.453, 18.457], [-3.953, 5.749, 18.424], [-3.2, 2.687, 18.427], [-12.88, 4.987, 18.451], [-12.151, 1.926, 18.49], [-11.515, 3.722, 19.216], [-10.762, 0.643, 19.2], [-8.26, 2.939, 19.176], [-9.038, 6.009, 19.172], [-5.041, 2.16, 19.186], [-5.788, 5.245, 19.168], [-1.854, 1.408, 19.192], [-2.591, 4.466, 19.176], [-8.899, 1.186, 20.48], [-9.638, 4.184, 20.511], [-5.645, 0.378, 20.499], [-6.394, 3.441, 20.495], [-3.946, 5.759, 20.499], [-3.207, 2.672, 20.514], [-12.892, 4.974, 20.538], [-12.191, 1.948, 20.531]]}}, {"contact_face": "(111)", "contact_strains_percent": [4.2, 4.0], "area_angstrom2": 74.5, "formula": "H71Ga64O106Sc42", "electron_barrier_eV": -0.15, "hole_barrier_eV": 4.33, "interface_energy_J_per_m2": -2.99, "rough_electron_barriers_at_the_semiconductors_upper_and_lower_faces_from_the_field_in_its_middle_eV": [-0.23, -0.06], "k_mesh": [4, 2, 1], "largest_force_eV_per_angstrom": 0.106, "relaxation_settled": true, "thickest_mixed_layer_angstrom": 2.1, "contact_atoms": 113, "contact_atoms_over_3.6_angstrom_from_the_semiconductors": 56, "structure_from_the_learned_potential": {"lattice_angstrom": [[6.077, 0.0, 0.0], [3.038, 12.256, 0.0], [1.073, -2.064, 38.866]], "species": ["Sc", "Sc", "Sc", "Sc", "Sc", "Sc", "Sc", "H", "H", "H", "H", "H", "H", "H", "H", "H", "H", "H", "H", "H", "H", "O", "Sc", "Sc", "H", "Sc", "Sc", "Sc", "Sc", "Sc", "O", "O", "O", "O", "O", "O", "O", "O", "Ga", "O", "Ga", "O", "Ga", "O", "Ga", "O", "Ga", "Ga", "Ga", "Ga", "O", "O", "O", "O", "O", "O", "O", "O", "Ga", "Ga", "Ga", "Ga", "O", "O", "O", "O", "Ga", "Ga", "Ga", "Ga", "O", "O", "O", "O", "O", "O", "O", "O", "Ga", "Ga", "Ga", "Ga", "O", "O", "O", "O", "Ga", "Ga", "Ga", "Ga", "O", "O", "O", "O", "O", "O", "O", "O", "Ga", "Ga", "Ga", "Ga", "O", "O", "O", "O", "Ga", "Ga", "Ga", "Ga", "O", "O", "O", "O", "O", "O", "O", "O", "Ga", "Ga", "Ga", "Ga", "O", "O", "O", "O", "Ga", "Ga", "Ga", "Ga", "O", "O", "O", "O", "O", "O", "O", "O", "Ga", "Ga", "Ga", "Ga", "O", "O", "O", "O", "Ga", "Ga", "Ga", "Ga", "O", "O", "O", "O", "O", "O", "O", "O", "Ga", "Ga", "Ga", "Ga", "O", "O", "O", "O", "Ga", "Ga", "Ga", "Ga", "O", "O", "O", "O", "O", "O", "O", "O", "Ga", "Ga", "Ga", "Ga", "O", "O", "Ga", "Ga", "O", "O", "Ga", "Ga", "O", "O", "O", "O", "O", "O", "Sc", "Sc", "Sc", "Sc", "Sc", "H", "Sc", "Sc", "H", "H", "O", "H", "H", "H", "H", "O", "H", "O", "H", "H", "H", "H", "H", "Sc", "Sc", "Sc", "Sc", "Sc", "Sc", "H", "Sc", "H", "H", "H", "H", "H", "H", "H", "H", "H", "H", "H", "H", "H", "H", "Sc", "Sc", "Sc", "Sc", "Sc", "Sc", "Sc", "H", "H", "H", "H", "H", "H", "H", "H", "H", "H", "H", "H", "H", "H", "Sc", "Sc", "Sc", "Sc", "Sc", "Sc", "Sc", "H", "H", "H", "H", "H", "H", "H", "H", "H", "H", "H", "H", "H", "H"], "cartesian_positions_angstrom": [[4.72, 10.867, -15.482], [1.617, 5.656, -15.453], [1.581, 2.075, -15.442], [7.746, 9.115, -15.407], [4.599, 3.88, -15.393], [4.695, 7.342, -15.383], [4.726, 0.353, -15.376], [6.742, 3.846, -14.854], [3.745, 9.142, -14.838], [3.54, 5.657, -14.807], [0.706, 0.319, -14.712], [6.676, 7.37, -14.698], [3.598, 1.994, -14.685], [6.829, 10.876, -14.559], [3.298, 3.809, -13.86], [5.254, 5.028, -13.839], [4.726, 10.913, -13.468], [8.054, 8.608, -13.377], [1.401, 2.059, -13.316], [1.562, 5.735, -13.308], [4.937, 0.519, -13.291], [4.616, 7.27, -13.16], [6.515, 3.859, -12.903], [3.968, 9.173, -12.9], [2.747, 0.408, -12.838], [3.446, 2.252, -12.676], [0.773, 0.164, -12.588], [3.58, 5.396, -12.556], [6.545, 7.436, -12.492], [7.032, 11.123, -12.447], [5.932, 9.446, -11.935], [2.09, 3.82, -11.788], [4.775, 3.753, -11.798], [2.838, 10.38, -11.771], [6.112, 6.316, -10.864], [4.486, 0.074, -10.82], [3.063, 6.208, -10.792], [1.482, 0.063, -10.707], [2.902, 9.55, -10.078], [7.546, 8.409, -10.067], [1.694, 3.301, -10.04], [3.194, 2.244, -10.042], [5.961, 9.358, -10.02], [4.38, 8.46, -10.012], [4.717, 3.291, -9.989], [6.233, 2.289, -9.969], [4.55, 6.552, -9.588], [7.623, 6.507, -9.577], [3.027, 0.37, -9.548], [6.058, 0.401, -9.511], [6.065, 10.764, -8.869], [1.527, 4.677, -8.859], [4.592, 4.698, -8.855], [3.0, 10.822, -8.796], [6.072, 6.76, -8.212], [4.554, 0.61, -8.168], [3.038, 6.729, -8.171], [1.542, 0.6, -8.139], [6.073, 4.866, -7.406], [3.038, 4.873, -7.39], [4.558, 10.982, -7.38], [7.601, 10.973, -7.379], [3.033, 2.935, -7.253], [7.6, 9.041, -7.24], [4.564, 9.05, -7.226], [6.066, 2.929, -7.225], [3.044, 8.065, -6.823], [6.081, 8.062, -6.821], [1.515, 1.95, -6.815], [4.546, 1.947, -6.816], [6.084, 11.324, -6.285], [4.559, 5.214, -6.283], [3.041, 11.338, -6.271], [1.51, 5.21, -6.287], [3.038, 7.616, -5.068], [1.52, 1.495, -5.066], [6.077, 7.611, -5.069], [4.552, 1.489, -5.068], [6.076, 10.878, -4.484], [4.557, 4.751, -4.484], [3.038, 10.878, -4.484], [1.519, 4.751, -4.484], [3.038, 3.757, -4.196], [4.557, 9.885, -4.196], [6.076, 3.757, -4.196], [7.596, 9.885, -4.196], [3.038, 1.848, -3.866], [4.557, 7.976, -3.866], [6.076, 1.848, -3.866], [7.596, 7.976, -3.866], [6.076, 12.213, -3.178], [4.557, 6.085, -3.178], [3.038, 12.213, -3.178], [1.519, 6.085, -3.178], [3.038, 8.141, -2.462], [1.519, 2.013, -2.462], [6.076, 8.141, -2.462], [4.557, 2.013, -2.462], [3.038, 6.251, -1.775], [1.519, 0.123, -1.775], [6.076, 6.251, -1.775], [4.557, 0.123, -1.775], [3.038, 4.341, -1.445], [4.557, 10.469, -1.445], [6.076, 4.341, -1.445], [7.596, 10.469, -1.445], [3.038, 9.476, -1.156], [1.519, 3.348, -1.156], [6.076, 9.476, -1.156], [4.557, 3.348, -1.156], [3.038, 0.476, -0.616], [4.557, 6.604, -0.616], [6.076, 0.476, -0.616], [7.596, 6.604, -0.616], [3.038, 9.008, 0.616], [1.519, 2.88, 0.616], [6.076, 9.008, 0.616], [4.557, 2.88, 0.616], [3.038, 0.008, 1.156], [4.557, 6.136, 1.156], [6.076, 0.008, 1.156], [7.596, 6.136, 1.156], [3.038, 5.143, 1.445], [4.557, 11.271, 1.445], [6.076, 5.143, 1.445], [7.596, 11.271, 1.445], [3.038, 3.233, 1.775], [4.557, 9.361, 1.775], [6.076, 3.233, 1.775], [7.596, 9.361, 1.775], [3.038, 1.343, 2.462], [4.557, 7.471, 2.462], [6.076, 1.343, 2.462], [7.596, 7.471, 2.462], [3.038, 9.527, 3.178], [1.519, 3.399, 3.178], [6.076, 9.527, 3.178], [4.557, 3.399, 3.178], [3.038, 7.636, 3.866], [1.519, 1.509, 3.866], [6.076, 7.636, 3.866], [4.557, 1.509, 3.866], [3.038, 5.727, 4.196], [4.557, 11.855, 4.196], [6.076, 5.727, 4.196], [7.596, 11.855, 4.196], [3.038, 10.861, 4.484], [1.519, 4.734, 4.484], [6.076, 10.861, 4.484], [4.557, 4.734, 4.484], [3.043, 1.882, 5.051], [4.559, 8.0, 5.072], [6.076, 1.86, 5.059], [7.593, 8.012, 5.056], [3.024, 10.378, 6.29], [1.534, 4.318, 6.283], [6.073, 10.398, 6.305], [4.561, 4.307, 6.27], [7.584, 7.502, 6.781], [4.556, 7.514, 6.815], [3.052, 1.422, 6.797], [6.093, 1.409, 6.818], [1.542, 0.41, 7.129], [3.029, 6.585, 7.231], [4.562, 0.441, 7.226], [6.076, 6.569, 7.238], [6.086, 4.629, 7.399], [7.591, 10.799, 7.414], [4.539, 10.784, 7.411], [3.062, 4.639, 7.408], [6.105, 2.766, 8.103], [3.084, 2.741, 8.142], [7.533, 8.826, 8.191], [4.555, 8.86, 8.212], [4.609, 4.82, 8.798], [1.624, 4.797, 8.844], [3.027, 10.892, 8.849], [6.116, 10.869, 8.919], [2.942, 9.029, 9.383], [6.037, 8.951, 9.474], [4.624, 2.951, 9.484], [1.59, 2.903, 9.506], [1.468, 1.02, 9.775], [3.252, 7.251, 10.013], [2.996, 0.083, 10.008], [1.785, 6.13, 10.072], [4.539, 1.095, 10.084], [6.285, 7.126, 10.103], [4.709, 5.924, 10.296], [3.027, 12.145, 10.387], [6.16, 3.265, 10.66], [3.128, 3.25, 10.825], [8.06, 9.363, 11.094], [5.266, 9.246, 11.176], [1.602, 5.613, 11.893], [6.041, 12.131, 11.924], [3.726, 1.923, 12.313], [3.605, 9.023, 12.336], [6.093, 6.962, 12.384], [6.7, 10.27, 12.462], [6.726, 3.647, 12.483], [1.74, 1.911, 12.591], [3.566, 5.175, 12.623], [4.076, 12.299, 12.803], [4.729, 3.566, 12.826], [5.797, 1.637, 13.094], [3.991, 7.242, 13.226], [8.401, 11.283, 13.235], [2.536, 3.655, 13.315], [5.631, 5.27, 13.311], [6.325, 8.6, 13.383], [4.586, 10.368, 13.596], [8.288, 9.097, 13.827], [3.669, 1.702, 14.436], [6.784, 6.915, 14.46], [6.705, 3.497, 14.589], [6.797, 10.608, 14.625], [3.68, 5.205, 14.658], [0.736, 0.187, 14.766], [2.761, 10.538, 15.114], [2.751, 7.133, 15.141], [5.637, 8.923, 15.195], [5.646, 1.796, 15.276], [2.704, 3.471, 15.31], [5.787, 5.264, 15.358], [3.702, 8.822, 15.518], [2.764, 0.126, 15.447], [4.781, 7.018, 15.875], [1.714, 5.318, 15.897], [4.725, 3.55, 15.951], [4.802, 10.636, 16.015], [7.646, 8.772, 15.883], [1.655, 1.801, 16.001], [7.813, 12.257, 15.954], [2.714, 10.532, 17.249], [5.715, 8.813, 17.256], [2.741, 7.084, 17.209], [5.735, 1.79, 17.318], [5.766, 12.326, 17.397], [5.759, 5.296, 17.354], [2.716, 3.552, 17.337], [7.793, 12.302, 18.023], [4.742, 10.571, 18.029], [7.761, 8.804, 17.972], [4.734, 3.54, 18.019], [1.689, 1.818, 18.041], [4.746, 7.035, 17.984], [1.708, 5.296, 17.988], [3.717, 8.798, 18.626], [6.771, 7.063, 18.626], [3.722, 5.31, 18.652], [3.721, 12.296, 18.671], [6.772, 10.537, 18.65], [6.757, 3.552, 18.676], [3.725, 1.795, 18.692], [7.775, 12.298, 20.081], [4.742, 10.549, 20.069], [7.789, 8.796, 20.037], [4.732, 3.554, 20.076], [1.691, 1.798, 20.092], [4.747, 7.048, 20.042], [1.698, 5.304, 20.053], [3.717, 1.796, 20.735], [3.716, 12.29, 20.74], [6.776, 10.54, 20.726], [3.721, 5.31, 20.72], [6.751, 3.554, 20.731], [3.728, 8.796, 20.711], [6.778, 7.048, 20.712], [2.716, 10.543, 21.419], [5.763, 8.788, 21.362], [2.728, 7.049, 21.406], [5.734, 1.796, 21.424], [5.741, 12.297, 21.401], [5.744, 5.298, 21.419], [2.703, 3.554, 21.404], [3.697, 1.791, 22.792], [3.693, 12.294, 22.821], [6.802, 10.537, 22.811], [3.732, 5.315, 22.841], [6.732, 3.557, 22.807], [3.75, 8.797, 22.792], [6.806, 7.041, 22.816]]}, "structure_relaxed_in_r2scan": {"lattice_angstrom": [[6.077, 0.0, 0.0], [3.038, 12.256, 0.0], [1.081, -2.062, 38.862]], "species": ["Sc", "Sc", "Sc", "Sc", "Sc", "Sc", "Sc", "H", "H", "H", "H", "H", "H", "H", "H", "H", "H", "H", "H", "H", "H", "O", "Sc", "Sc", "H", "Sc", "Sc", "Sc", "Sc", "Sc", "O", "O", "O", "O", "O", "O", "O", "O", "Ga", "O", "Ga", "O", "Ga", "O", "Ga", "O", "Ga", "Ga", "Ga", "Ga", "O", "O", "O", "O", "O", "O", "O", "O", "Ga", "Ga", "Ga", "Ga", "O", "O", "O", "O", "Ga", "Ga", "Ga", "Ga", "O", "O", "O", "O", "O", "O", "O", "O", "Ga", "Ga", "Ga", "Ga", "O", "O", "O", "O", "Ga", "Ga", "Ga", "Ga", "O", "O", "O", "O", "O", "O", "O", "O", "Ga", "Ga", "Ga", "Ga", "O", "O", "O", "O", "Ga", "Ga", "Ga", "Ga", "O", "O", "O", "O", "O", "O", "O", "O", "Ga", "Ga", "Ga", "Ga", "O", "O", "O", "O", "Ga", "Ga", "Ga", "Ga", "O", "O", "O", "O", "O", "O", "O", "O", "Ga", "Ga", "Ga", "Ga", "O", "O", "O", "O", "Ga", "Ga", "Ga", "Ga", "O", "O", "O", "O", "O", "O", "O", "O", "Ga", "Ga", "Ga", "Ga", "O", "O", "O", "O", "Ga", "Ga", "Ga", "Ga", "O", "O", "O", "O", "O", "O", "O", "O", "Ga", "Ga", "Ga", "Ga", "O", "O", "Ga", "Ga", "O", "O", "Ga", "Ga", "O", "O", "O", "O", "O", "O", "Sc", "Sc", "Sc", "Sc", "Sc", "H", "Sc", "Sc", "H", "H", "O", "H", "H", "H", "H", "O", "H", "O", "H", "H", "H", "H", "H", "Sc", "Sc", "Sc", "Sc", "Sc", "Sc", "H", "Sc", "H", "H", "H", "H", "H", "H", "H", "H", "H", "H", "H", "H", "H", "H", "Sc", "Sc", "Sc", "Sc", "Sc", "Sc", "Sc", "H", "H", "H", "H", "H", "H", "H", "H", "H", "H", "H", "H", "H", "H", "Sc", "Sc", "Sc", "Sc", "Sc", "Sc", "Sc", "H", "H", "H", "H", "H", "H", "H", "H", "H", "H", "H", "H", "H", "H"], "cartesian_positions_angstrom": [[4.703, 10.843, -15.506], [1.605, 5.634, -15.511], [1.554, 2.077, -15.496], [7.711, 9.143, -15.41], [4.584, 3.88, -15.432], [4.68, 7.346, -15.387], [4.759, 0.363, -15.357], [6.694, 3.829, -14.866], [3.711, 9.112, -14.921], [3.508, 5.66, -14.795], [0.716, 0.333, -14.752], [6.669, 7.361, -14.712], [3.595, 1.977, -14.714], [6.78, 10.903, -14.644], [3.316, 3.81, -13.858], [5.22, 5.012, -13.826], [4.754, 10.903, -13.508], [8.014, 8.653, -13.388], [1.464, 2.063, -13.373], [1.517, 5.7, -13.336], [4.948, 0.52, -13.284], [4.563, 7.255, -13.145], [6.503, 3.846, -12.901], [3.954, 9.196, -12.97], [2.778, 0.377, -12.779], [3.459, 2.244, -12.708], [0.819, 0.123, -12.64], [3.56, 5.389, -12.629], [6.483, 7.466, -12.608], [7.1, 11.046, -12.541], [5.938, 9.444, -11.892], [2.063, 3.8, -11.766], [4.762, 3.766, -11.793], [2.893, 10.364, -11.723], [6.141, 6.358, -10.844], [4.473, 0.041, -10.768], [3.1, 6.206, -10.778], [1.449, 0.122, -10.699], [2.963, 9.547, -10.062], [7.595, 8.438, -9.948], [1.672, 3.294, -10.041], [3.182, 2.261, -9.955], [6.006, 9.36, -10.025], [4.431, 8.462, -9.883], [4.687, 3.318, -10.007], [6.198, 2.308, -9.931], [4.59, 6.551, -9.626], [7.658, 6.514, -9.622], [2.999, 0.366, -9.584], [6.011, 0.395, -9.559], [6.052, 10.768, -8.833], [1.535, 4.678, -8.837], [4.598, 4.704, -8.825], [3.013, 10.825, -8.757], [6.08, 6.75, -8.165], [4.558, 0.609, -8.13], [3.034, 6.726, -8.137], [1.543, 0.605, -8.111], [6.082, 4.886, -7.416], [3.043, 4.892, -7.402], [4.552, 11.0, -7.393], [7.597, 10.994, -7.388], [3.038, 2.955, -7.164], [7.594, 9.066, -7.134], [4.559, 9.071, -7.116], [6.074, 2.948, -7.148], [3.039, 8.064, -6.827], [6.077, 8.062, -6.819], [1.52, 1.949, -6.819], [4.554, 1.949, -6.82], [6.08, 11.339, -6.259], [4.563, 5.219, -6.259], [3.038, 11.357, -6.243], [1.516, 5.216, -6.262], [3.038, 7.625, -5.04], [1.521, 1.509, -5.038], [6.078, 7.621, -5.037], [4.555, 1.507, -5.04], [6.076, 10.878, -4.484], [4.557, 4.751, -4.484], [3.038, 10.878, -4.484], [1.519, 4.751, -4.484], [3.038, 3.757, -4.196], [4.557, 9.885, -4.196], [6.076, 3.757, -4.196], [7.596, 9.885, -4.196], [3.038, 1.848, -3.866], [4.557, 7.976, -3.866], [6.076, 1.848, -3.866], [7.596, 7.976, -3.866], [6.076, 12.213, -3.178], [4.557, 6.085, -3.178], [3.038, 12.213, -3.178], [1.519, 6.085, -3.178], [3.038, 8.141, -2.462], [1.519, 2.013, -2.462], [6.076, 8.141, -2.462], [4.557, 2.013, -2.462], [3.038, 6.251, -1.775], [1.519, 0.123, -1.775], [6.076, 6.251, -1.775], [4.557, 0.123, -1.775], [3.038, 4.341, -1.445], [4.557, 10.469, -1.445], [6.076, 4.341, -1.445], [7.596, 10.469, -1.445], [3.038, 9.476, -1.156], [1.519, 3.348, -1.156], [6.076, 9.476, -1.156], [4.557, 3.348, -1.156], [3.038, 0.476, -0.616], [4.557, 6.604, -0.616], [6.076, 0.476, -0.616], [7.596, 6.604, -0.616], [3.038, 9.008, 0.616], [1.519, 2.88, 0.616], [6.076, 9.008, 0.616], [4.557, 2.88, 0.616], [3.038, 0.008, 1.156], [4.557, 6.136, 1.156], [6.076, 0.008, 1.156], [7.596, 6.136, 1.156], [3.038, 5.143, 1.445], [4.557, 11.271, 1.445], [6.076, 5.143, 1.445], [7.596, 11.271, 1.445], [3.038, 3.233, 1.775], [4.557, 9.361, 1.775], [6.076, 3.233, 1.775], [7.596, 9.361, 1.775], [3.038, 1.343, 2.462], [4.557, 7.471, 2.462], [6.076, 1.343, 2.462], [7.596, 7.471, 2.462], [3.038, 9.527, 3.178], [1.519, 3.399, 3.178], [6.076, 9.527, 3.178], [4.557, 3.399, 3.178], [3.038, 7.636, 3.866], [1.519, 1.509, 3.866], [6.076, 7.636, 3.866], [4.557, 1.509, 3.866], [3.038, 5.727, 4.196], [4.557, 11.855, 4.196], [6.076, 5.727, 4.196], [7.596, 11.855, 4.196], [3.038, 10.861, 4.484], [1.519, 4.734, 4.484], [6.076, 10.861, 4.484], [4.557, 4.734, 4.484], [3.042, 1.871, 5.026], [4.561, 7.989, 5.048], [6.076, 1.856, 5.033], [7.593, 7.999, 5.033], [3.028, 10.371, 6.27], [1.537, 4.31, 6.263], [6.076, 10.395, 6.287], [4.569, 4.3, 6.251], [7.59, 7.523, 6.79], [4.561, 7.53, 6.822], [3.048, 1.427, 6.799], [6.092, 1.413, 6.816], [1.538, 0.402, 7.061], [3.036, 6.575, 7.154], [4.562, 0.43, 7.144], [6.081, 6.568, 7.189], [6.092, 4.622, 7.41], [7.597, 10.793, 7.424], [4.542, 10.778, 7.422], [3.07, 4.635, 7.412], [6.102, 2.766, 8.078], [3.08, 2.755, 8.108], [7.545, 8.83, 8.19], [4.561, 8.861, 8.201], [4.612, 4.822, 8.78], [1.606, 4.809, 8.807], [3.039, 10.898, 8.82], [6.125, 10.892, 8.88], [2.949, 9.037, 9.426], [6.036, 8.972, 9.493], [4.627, 2.953, 9.514], [1.601, 2.91, 9.526], [1.488, 1.027, 9.717], [3.224, 7.218, 9.956], [3.002, 0.086, 10.028], [1.732, 6.135, 10.066], [4.555, 1.072, 9.984], [6.25, 7.152, 10.122], [4.694, 5.95, 10.298], [3.032, 12.192, 10.336], [6.164, 3.261, 10.64], [3.119, 3.218, 10.784], [8.078, 9.362, 11.088], [5.193, 9.374, 11.101], [1.567, 5.553, 11.835], [6.026, 12.144, 11.913], [3.668, 1.934, 12.411], [3.636, 9.005, 12.38], [6.101, 6.868, 12.534], [6.709, 10.266, 12.508], [6.682, 3.635, 12.513], [1.698, 1.9, 12.57], [3.49, 5.169, 12.657], [4.059, 12.29, 12.806], [4.71, 3.553, 12.802], [5.752, 1.628, 13.043], [3.931, 7.146, 13.106], [8.306, 11.483, 13.359], [2.517, 3.61, 13.311], [5.616, 5.216, 13.344], [6.159, 8.601, 13.348], [4.536, 10.436, 13.536], [8.197, 9.28, 13.668], [3.623, 1.681, 14.43], [6.793, 6.904, 14.475], [6.675, 3.459, 14.611], [6.784, 10.626, 14.617], [3.748, 5.149, 14.689], [0.796, 0.233, 14.768], [2.776, 10.504, 15.132], [2.82, 7.0, 15.231], [5.735, 8.948, 15.311], [5.612, 1.778, 15.332], [2.703, 3.462, 15.348], [5.84, 5.241, 15.413], [3.732, 8.782, 15.269], [2.771, 0.15, 15.535], [4.821, 7.016, 15.888], [1.744, 5.293, 15.912], [4.716, 3.519, 15.97], [4.767, 10.63, 16.017], [7.744, 8.799, 15.883], [1.643, 1.791, 16.042], [7.823, 12.253, 15.985], [2.741, 10.524, 17.271], [5.731, 8.814, 17.332], [2.761, 7.073, 17.28], [5.744, 1.778, 17.38], [5.755, 12.314, 17.486], [5.773, 5.284, 17.407], [2.719, 3.554, 17.399], [7.806, 12.276, 18.03], [4.753, 10.572, 18.045], [7.758, 8.815, 17.983], [4.729, 3.521, 18.022], [1.68, 1.829, 18.062], [4.761, 7.018, 18.004], [1.724, 5.305, 17.991], [3.724, 8.791, 18.62], [6.777, 7.052, 18.647], [3.736, 5.299, 18.674], [3.725, 12.303, 18.679], [6.776, 10.534, 18.671], [6.761, 3.556, 18.699], [3.727, 1.797, 18.689], [7.776, 12.304, 20.09], [4.743, 10.553, 20.085], [7.789, 8.799, 20.048], [4.726, 3.552, 20.084], [1.68, 1.807, 20.097], [4.745, 7.041, 20.054], [1.705, 5.298, 20.059], [3.704, 1.788, 20.736], [3.712, 12.283, 20.738], [6.781, 10.543, 20.717], [3.727, 5.316, 20.729], [6.743, 3.556, 20.747], [3.722, 8.808, 20.713], [6.784, 7.042, 20.71], [2.716, 10.538, 21.412], [5.762, 8.789, 21.327], [2.723, 7.063, 21.386], [5.714, 1.783, 21.388], [5.746, 12.284, 21.353], [5.743, 5.311, 21.382], [2.694, 3.558, 21.348], [3.679, 1.784, 22.775], [3.687, 12.308, 22.784], [6.802, 10.552, 22.801], [3.709, 5.311, 22.825], [6.723, 3.534, 22.797], [3.75, 8.807, 22.762], [6.798, 7.044, 22.782]]}}, {"contact_face": "(311)", "contact_strains_percent": [5.7, -6.4], "area_angstrom2": 37.2, "formula": "H33Ga32O54Sc18", "electron_barrier_eV": -0.3, "hole_barrier_eV": 4.48, "interface_energy_J_per_m2": -3.14, "rough_electron_barriers_at_the_semiconductors_upper_and_lower_faces_from_the_field_in_its_middle_eV": [-0.01, -0.59], "k_mesh": [4, 4, 1], "largest_force_eV_per_angstrom": 0.111, "relaxation_settled": true, "thickest_mixed_layer_angstrom": 1.1, "contact_atoms": 51, "contact_atoms_over_3.6_angstrom_from_the_semiconductors": 22, "structure_from_the_learned_potential": {"lattice_angstrom": [[-6.077, 0.0, 0.0], [1.519, -6.128, 0.0], [-1.521, -1.52, 36.272]], "species": ["H", "Sc", "Sc", "H", "H", "H", "H", "H", "H", "Sc", "H", "H", "O", "Sc", "Sc", "Sc", "O", "O", "O", "O", "Ga", "O", "Ga", "O", "Ga", "Ga", "O", "O", "O", "O", "Ga", "Ga", "O", "O", "Ga", "Ga", "O", "O", "O", "O", "Ga", "Ga", "O", "O", "Ga", "Ga", "O", "O", "O", "O", "Ga", "Ga", "O", "O", "Ga", "Ga", "O", "O", "O", "O", "Ga", "Ga", "O", "O", "Ga", "Ga", "O", "O", "O", "O", "Ga", "Ga", "O", "O", "Ga", "Ga", "O", "O", "O", "O", "Ga", "Ga", "O", "O", "Ga", "Ga", "O", "O", "O", "O", "Ga", "Ga", "O", "Ga", "O", "Ga", "O", "O", "O", "O", "Sc", "Sc", "H", "H", "Sc", "O", "H", "Sc", "H", "H", "H", "H", "Sc", "Sc", "H", "H", "H", "H", "H", "Sc", "Sc", "H", "H", "H", "H", "Sc", "Sc", "H", "H", "H", "H", "Sc", "Sc", "H", "H", "H", "H"], "cartesian_positions_angstrom": [[1.351, -6.221, -16.001], [-1.235, -1.916, -15.44], [-0.334, -5.079, -15.243], [-4.694, -4.089, -15.094], [-5.343, -1.91, -15.052], [-0.65, -3.36, -14.311], [-1.196, -0.505, -14.014], [-2.377, -2.282, -13.825], [-1.615, -5.368, -13.73], [-4.634, -2.942, -13.421], [-4.314, -0.928, -13.4], [-3.306, -4.401, -13.299], [0.402, -4.644, -12.755], [-1.556, -3.735, -12.583], [-4.211, -6.034, -12.368], [-2.536, -0.652, -12.452], [-0.09, -2.069, -12.048], [-3.126, -2.472, -11.763], [-2.554, -5.85, -11.191], [-1.33, -0.1, -10.699], [0.116, -2.655, -10.271], [-1.37, -3.779, -10.139], [-2.998, -2.891, -9.977], [-4.563, -3.847, -9.926], [-1.425, -5.706, -9.612], [-4.642, -5.659, -9.337], [0.13, -1.432, -8.878], [-3.012, -1.443, -8.848], [-2.992, -5.468, -8.276], [-0.036, -5.52, -8.102], [-4.537, -1.311, -7.439], [-1.537, -1.284, -7.371], [-1.521, -3.203, -7.257], [-4.532, -3.231, -7.208], [-3.016, -4.213, -6.819], [0.001, -4.141, -6.789], [0.013, -0.945, -6.308], [-3.058, -0.919, -6.284], [-3.032, -4.658, -5.073], [-0.003, -4.643, -5.062], [0.0, -1.377, -4.484], [-3.038, -1.377, -4.484], [-4.557, -2.371, -4.196], [-1.519, -2.371, -4.196], [-4.557, -4.28, -3.866], [-1.519, -4.28, -3.866], [0.0, -0.043, -3.178], [-3.038, -0.043, -3.178], [-3.038, -4.115, -2.462], [0.0, -4.115, -2.462], [-3.038, -6.005, -1.775], [0.0, -6.005, -1.775], [-4.557, -1.787, -1.445], [-1.519, -1.787, -1.445], [-3.038, -2.78, -1.156], [0.0, -2.78, -1.156], [-4.557, -5.652, -0.616], [-1.519, -5.652, -0.616], [-3.038, -3.248, 0.616], [0.0, -3.248, 0.616], [-4.557, -6.119, 1.156], [-1.519, -6.119, 1.156], [-4.557, -0.985, 1.445], [-1.519, -0.985, 1.445], [-4.557, -2.894, 1.775], [-1.519, -2.894, 1.775], [-4.557, -4.785, 2.462], [-1.519, -4.785, 2.462], [-3.038, -2.729, 3.178], [0.0, -2.729, 3.178], [-3.038, -4.619, 3.866], [0.0, -4.619, 3.866], [-4.557, -0.401, 4.196], [-1.519, -0.401, 4.196], [-3.038, -1.394, 4.484], [0.0, -1.394, 4.484], [-4.56, -4.266, 5.072], [-1.517, -4.252, 5.065], [-3.028, -1.862, 6.276], [-0.008, -1.835, 6.293], [-1.521, -4.698, 6.814], [-4.562, -4.729, 6.821], [-3.03, -5.699, 7.218], [-0.014, -5.68, 7.263], [-4.556, -1.501, 7.368], [-1.516, -1.484, 7.406], [-4.588, -3.374, 8.151], [-1.509, -3.391, 8.196], [-3.029, -1.356, 8.789], [-0.051, -1.263, 8.901], [0.016, -3.138, 9.521], [-3.06, -3.181, 9.554], [-3.08, -5.055, 9.956], [-3.123, -0.002, 9.954], [-0.062, -5.071, 10.191], [-4.559, -6.093, 10.219], [-4.558, -2.751, 10.696], [-1.508, -2.926, 10.823], [-3.179, -0.437, 11.772], [0.154, -0.659, 11.972], [-1.073, -4.54, 12.266], [-1.614, -1.536, 12.38], [0.945, -4.338, 12.439], [-3.04, -3.828, 12.684], [-4.69, -2.376, 12.678], [-0.593, -2.921, 13.416], [-0.041, -5.907, 13.582], [-4.072, -5.41, 13.681], [-2.842, -1.818, 13.912], [-2.067, -4.971, 14.077], [-4.751, -0.866, 14.515], [-4.055, -3.686, 14.636], [-1.87, -3.174, 15.165], [-2.718, -0.223, 15.236], [1.048, -5.694, 15.458], [0.039, -2.711, 15.78], [-3.551, -2.009, 16.035], [-0.869, -4.617, 16.219], [-1.55, -1.481, 16.253], [-5.638, -0.993, 16.584], [-4.887, -4.024, 16.596], [-2.856, -3.567, 16.954], [-3.693, -0.359, 16.994], [-4.768, -2.383, 17.836], [-4.012, -5.436, 17.77], [-1.91, -4.882, 18.033], [-2.712, -1.812, 17.999], [-0.613, -1.268, 18.341], [0.109, -4.313, 18.407], [-2.515, -0.118, 19.126], [-1.756, -3.236, 19.08], [0.203, -2.616, 19.635], [1.036, -5.747, 19.553], [-2.894, -5.197, 19.837], [-3.798, -2.07, 19.83], [-4.716, -4.004, 20.456], [-5.423, -0.901, 20.504]]}, "structure_relaxed_in_r2scan": {"lattice_angstrom": [[-6.077, 0.0, 0.0], [1.519, -6.128, 0.0], [-1.506, -1.506, 36.27]], "species": ["H", "Sc", "Sc", "H", "H", "H", "H", "H", "H", "Sc", "H", "H", "O", "Sc", "Sc", "Sc", "O", "O", "O", "O", "Ga", "O", "Ga", "O", "Ga", "Ga", "O", "O", "O", "O", "Ga", "Ga", "O", "O", "Ga", "Ga", "O", "O", "O", "O", "Ga", "Ga", "O", "O", "Ga", "Ga", "O", "O", "O", "O", "Ga", "Ga", "O", "O", "Ga", "Ga", "O", "O", "O", "O", "Ga", "Ga", "O", "O", "Ga", "Ga", "O", "O", "O", "O", "Ga", "Ga", "O", "O", "Ga", "Ga", "O", "O", "O", "O", "Ga", "Ga", "O", "O", "Ga", "Ga", "O", "O", "O", "O", "Ga", "Ga", "O", "Ga", "O", "Ga", "O", "O", "O", "O", "Sc", "Sc", "H", "H", "Sc", "O", "H", "Sc", "H", "H", "H", "H", "Sc", "Sc", "H", "H", "H", "H", "H", "Sc", "Sc", "H", "H", "H", "H", "Sc", "Sc", "H", "H", "H", "H", "Sc", "Sc", "H", "H", "H", "H"], "cartesian_positions_angstrom": [[1.27, -6.251, -16.039], [-1.27, -1.922, -15.443], [-0.367, -5.085, -15.31], [-4.679, -4.159, -15.101], [-5.347, -1.858, -15.069], [-0.635, -3.364, -14.316], [-1.184, -0.482, -14.009], [-2.374, -2.264, -13.799], [-1.597, -5.331, -13.711], [-4.632, -2.936, -13.48], [-4.322, -0.922, -13.397], [-3.3, -4.392, -13.296], [0.435, -4.596, -12.694], [-1.537, -3.697, -12.611], [-4.24, -6.019, -12.405], [-2.575, -0.659, -12.506], [-0.075, -2.059, -12.04], [-3.13, -2.466, -11.755], [-2.596, -5.878, -11.168], [-1.353, -0.103, -10.694], [0.133, -2.67, -10.287], [-1.367, -3.786, -10.138], [-2.991, -2.889, -9.993], [-4.551, -3.851, -9.886], [-1.433, -5.717, -9.642], [-4.639, -5.677, -9.364], [0.115, -1.451, -8.863], [-3.008, -1.457, -8.827], [-2.995, -5.494, -8.248], [-0.021, -5.527, -8.099], [-4.534, -1.306, -7.445], [-1.529, -1.289, -7.386], [-1.517, -3.209, -7.201], [-4.529, -3.219, -7.134], [-3.018, -4.227, -6.819], [0.007, -4.162, -6.797], [0.016, -0.934, -6.288], [-3.048, -0.92, -6.269], [-3.032, -4.643, -5.039], [-0.002, -4.632, -5.033], [0.0, -1.377, -4.484], [-3.038, -1.377, -4.484], [-4.557, -2.371, -4.196], [-1.519, -2.371, -4.196], [-4.557, -4.28, -3.866], [-1.519, -4.28, -3.866], [0.0, -0.043, -3.178], [-3.038, -0.043, -3.178], [-3.038, -4.115, -2.462], [0.0, -4.115, -2.462], [-3.038, -6.005, -1.775], [0.0, -6.005, -1.775], [-4.557, -1.787, -1.445], [-1.519, -1.787, -1.445], [-3.038, -2.78, -1.156], [0.0, -2.78, -1.156], [-4.557, -5.652, -0.616], [-1.519, -5.652, -0.616], [-3.038, -3.248, 0.616], [0.0, -3.248, 0.616], [-4.557, -6.119, 1.156], [-1.519, -6.119, 1.156], [-4.557, -0.985, 1.445], [-1.519, -0.985, 1.445], [-4.557, -2.894, 1.775], [-1.519, -2.894, 1.775], [-4.557, -4.785, 2.462], [-1.519, -4.785, 2.462], [-3.038, -2.729, 3.178], [0.0, -2.729, 3.178], [-3.038, -4.619, 3.866], [0.0, -4.619, 3.866], [-4.557, -0.401, 4.196], [-1.519, -0.401, 4.196], [-3.038, -1.394, 4.484], [0.0, -1.394, 4.484], [-4.56, -4.28, 5.045], [-1.517, -4.267, 5.037], [-3.032, -1.866, 6.258], [-0.007, -1.842, 6.271], [-1.52, -4.696, 6.815], [-4.56, -4.727, 6.825], [-3.03, -5.711, 7.142], [-0.013, -5.697, 7.187], [-4.56, -1.511, 7.39], [-1.515, -1.501, 7.419], [-4.586, -3.378, 8.13], [-1.504, -3.388, 8.165], [-3.031, -1.354, 8.771], [-0.034, -1.267, 8.866], [0.029, -3.145, 9.545], [-3.06, -3.183, 9.6], [-3.08, -5.072, 9.91], [-3.115, -0.012, 9.969], [-0.048, -5.092, 10.143], [-4.55, -6.114, 10.242], [-4.562, -2.752, 10.691], [-1.492, -2.916, 10.779], [-3.17, -0.447, 11.756], [0.139, -0.669, 11.973], [-1.054, -4.566, 12.311], [-1.625, -1.565, 12.416], [0.944, -4.335, 12.438], [-3.047, -3.757, 12.645], [-4.692, -2.416, 12.762], [-0.61, -2.952, 13.428], [-0.059, -5.928, 13.575], [-4.104, -5.42, 13.713], [-2.851, -1.811, 13.939], [-2.067, -4.996, 14.036], [-4.746, -0.879, 14.525], [-4.134, -3.66, 14.606], [-1.847, -3.17, 15.2], [-2.75, -0.229, 15.254], [0.964, -5.701, 15.456], [0.055, -2.707, 15.744], [-3.538, -2.017, 15.968], [-0.874, -4.616, 16.229], [-1.571, -1.483, 16.302], [-5.682, -0.987, 16.593], [-4.873, -4.022, 16.617], [-2.848, -3.523, 16.965], [-3.676, -0.397, 17.012], [-4.755, -2.353, 17.809], [-3.982, -5.447, 17.757], [-1.926, -4.88, 17.99], [-2.688, -1.817, 18.048], [-0.617, -1.254, 18.336], [0.112, -4.301, 18.368], [-2.51, -0.084, 19.132], [-1.719, -3.266, 19.084], [0.248, -2.616, 19.588], [1.083, -5.706, 19.51], [-2.91, -5.189, 19.813], [-3.814, -2.071, 19.802], [-4.734, -4.006, 20.522], [-5.431, -0.899, 20.532]]}}], "notes_on_the_results": {"notes": ["in cells 1, 2 and 3 one or more of the contact's atoms have at least four O neighbours, as in their oxide, which the mixed layer's thickness can miss; the barrier is that of this reacted interface", "in cells 1, 2 and 3 the two interfaces together hold much more O than the semiconductor's formula gives, as the search could add and remove atoms; a real contact with less O to draw on could have another barrier", "at electron barriers under 0.31 eV the Fermi level is inside r²SCAN's own conduction band, whose electrons may hold the barrier up", "in 2 of its 3 cells the two crystals have mixed, so the interface isn't abrupt: the barrier there is that of the mixed layer found, and not of the contact's own crystal and face, and the interface energy includes the heat of that reaction, as far as this thin cell and short search let it go", "the search could add or remove atoms at the chemical potentials given, as if from a reservoir, and the interface energy includes what that gained; had the two crystals been their only source, with pure elements left over, the same cells would give −0.43 J/m², or less if those elements reacted in turn", "the valence edge is the highest level on the k-mesh, without spin–orbit coupling, so the gap and the hole barrier may be a little over this method's converged values"]}, "run_times": ["structure search with the learned potential PET-MAD, 5 runs (137 to 283 atoms): 985 to 2,788 s each on 16 vCPUs (AMD EPYC).", "r²SCAN relaxation, 3 runs (137 to 283 atoms): 93 to 536 s each on 16 vCPUs (Intel Xeon).", "r²SCAN single point (273 atoms): 1,867 s on 16 vCPUs (Intel Xeon).", "r²SCAN single point, 2 runs (137 to 283 atoms): 128 to 183 s each on 16 vCPUs (Intel Xeon)."]}